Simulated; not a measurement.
{"formula": "CdP3", "space_group": "Pmmn", "property": "Bader charges", "method": {"name": "r²SCAN, with Bader's analysis of the density", "program": "our DFT code", "known_error": "In our tests on over 100 crystals, our DFT code's and VASP's mean charges of an element differed by 0.01 e in the median, and by about 0.3 e at most, in perchlorates, where our DFT code's match a calculation with all the electrons."}, "notes": ["Sites are numbered by element in the order of the structure's list, and are given only where an element's atoms differ by 0.05 e or more.", "A Bader charge is not an oxidation state: in a salt it's usually smaller, and in an alloy it also counts how the atoms share the space.", "Our own script averages the atoms' charges, and gives any maximum of the density on a bond between two like atoms of a non-metal or metalloid to those atoms.", "Electrons between the atoms, as in an electride, count as an atom's unless the density has a maximum there."], "structure": {"origin_choice": 2, "cell": {"a": 4.297, "b": 7.48, "c": 5.281}, "sites": [["Cd", "2a", 0.25, 0.25, 0.0746], ["P", "2b", 0.25, 0.75, 0.191], ["P", "4e", 0.25, 0.5017, 0.4123]], "relaxed_in": "r²SCAN", "starting_structure": "a calculated one from the Alexandria database"}, "values": {"mean_charges_e": {"Cd": 0.66, "P": -0.22}, "charges_of_unlike_sites_e": {"P1": -0.31, "P2": -0.17}, "mean_basin_volumes_Å3": {"Cd": 21.1, "P": 21.3}}, "ground_state": {"method": "r²SCAN", "program": "our DFT code", "energy_above_hull_meV_per_atom": 80, "magnetic_order": "none"}, "run_times": {"this_property": ["Our DFT code, r²SCAN single point with Bader charges (8 atoms, 540 k-points): 25 s on 4 vCPUs (Intel Xeon)."]}}